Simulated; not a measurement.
{"formula": "Ta2MnAl3", "space_group": "P6_3/mmc", "property": "plasma frequency and Fermi velocity", "method": {"name": "r²SCAN", "program": "The DFT code and BoltzTraP2 26.3.1", "known_error": "In our tests on 28 metals, its plasma frequencies missed the measured ones by 13% in the median and were mostly too high, most of all in the magnets Fe and FeSn, at 1.7 and 2.6 times the measured."}, "notes": ["BoltzTraP2 interpolated the bands from 684 irreducible k-points. The sums over the Fermi surface are at 300 K, without spin–orbit coupling, averaged over magnetic domains. The plasma frequency is Drude's, unscreened. All electrons are taken to have one mean free path λ, which isn't calculated. Correlations that make electrons heavier are left out.", "These are the figures of the magnetic order that is given, and can change much with that order.", "The remaining notes are on the crystal's structure and ground state.", "r²SCAN can give a metal moments that are too large, or that the real one lacks, and can choose the wrong order."], "caution": "The crystal's structure or ground state is in some doubt; see the notes after the results.", "structure": {"cell": {"a": 5.084, "c": 8.16}, "sites": [["Ta", "4f", "1/3", "2/3", 0.0605], ["Mn", "2a", 0, 0, 0], ["Al", "6h", 0.8316, 0.6632, 0.25]], "relaxed_in": "r²SCAN", "starting_structure": "a calculated one from the Alexandria database"}, "values": {"plasma_frequency_eV": 2.23, "rms_fermi_velocity_1e5_m_per_s": 2.52, "resistivity_times_mean_free_path_1e-16_ohm_m2": 26.8, "lowest_plasma_frequency_eV": 2.04, "highest_plasma_frequency_eV": 2.57, "resistivity_times_mean_free_path_along_best_axis_1e-16_ohm_m2": 20.9, "resistivity_times_mean_free_path_along_worst_axis_1e-16_ohm_m2": 31.1}, "ground_state": {"method": "r²SCAN", "program": "dft", "energy_above_hull_meV_per_atom": 0, "magnetic_order": "antiferromagnetic"}, "notes_on_the_results": {"notes": ["The plasma frequency is 2.04 eV in the ab plane and 2.57 along c, with a root mean square of 2.23. On their own k-mesh, these sums have 0.46 states per eV and atom at the Fermi level.", "The resistivity times λ is 31.1 × 10⁻¹⁶ Ω m² in the ab plane and 20.9 along c, with a harmonic mean of 26.8.", "The remaining notes are on the crystal's structure and ground state.", "A non-collinear magnetic order, of which none was calculated, is likely to be lower.", "In its magnetic order, a distortion strains the crystal by up to 0.3%, which is averaged out in the structure that is given."]}, "run_times": {"this_property": ["r²SCAN single point with band energies, 8 runs (24 atoms, 250 k-points, spin-polarised): from 47 s (bands at 272 k-points) to 3.0 min (bands at 342 k-points) on 16 vCPUs, summing to 12 min.", "BoltzTraP2, band interpolation and Boltzmann transport, 4 runs (24 atoms): from 3 s (20 bands, 52 irreducible k-points) to 5 s (20 bands, 684 irreducible k-points) on 4 vCPUs (AMD EPYC), summing to 16 s.", "Together these used 3.1 vCPU-hours."]}}